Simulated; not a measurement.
{"formula": "Sr2W3O10", "space_group": "C2/m", "property": "electric field gradients and quadrupole couplings", "method": {"name": "r²SCAN+U (U = 3 eV on W)", "program": "dft", "known_error": "In our tests on 74 crystals, none a known magnet or with a U, 83 quadrupole couplings lay typically 10% from the measured ones, but small ones can be far off, and in four salts with nearly degenerate d orbitals Fe's Mössbauer splittings were mostly 1.6 to 3 times too large."}, "notes": ["The gradients are for atoms at rest. Vzz is the tensor's principal value of largest size. A coupling is the size of eQVzz/h, for the isotope's tabulated quadrupole moment Q (Stone, IAEA, INDC(NDS)-0833, 2021). A site's number counts its element's sites in the structure's order.", "Spin–orbit coupling is left out, which can move the gradients at and beside W. In our tests it moved some heavy elements' by next to nothing, and Bi's in Bi₂Se₃ by over half.", "We haven't compared a gradient at W1, W2 and W3 with measurement, so the known error doesn't cover it.", "The gradients are those of the magnetic state, whose order, uneven filling of the orbitals or slight distortion can give a site a gradient or an asymmetry that the structure's symmetry forbids. Where it makes a site's atoms differ, the largest is given. An NQR line leaves out the hyperfine field of that order, which would split it.", "The remaining notes are on the crystal's structure and ground state.", "The gap in r²SCAN+U may be too narrow, but a U on Mo or W can also open a gap in a crystal that is really a metal.", "The magnetic orders were compared without spin–orbit coupling, which is strong on W, and can change which is lowest.", "r²SCAN+U can choose the wrong magnetic order, or give one to a crystal that really has none.", "A U can give moments to a compound with one d electron that really has none, as it does the metal SrVO₃, and VO₂, whose ions really pair."], "caution": "Some of these results are doubtful; see the notes after them.", "structure": {"cell": {"a": 18.384, "b": 5.982, "c": 7.669, "beta": 113.24}, "sites": [["Sr", "4i", 0.1024, 0, 0.7175], ["Sr", "4i", 0.2042, 0, 0.3281], ["W", "4g", 0, 0.2495, 0], ["W", "4i", 0.3123, 0, 0.9637], ["W", "4i", 0.4154, 0, 0.5145], ["O", "4e", 0.25, 0.25, 0], ["O", "4h", 0, 0.2881, 0.5], ["O", "4i", 0.0194, 0, 0.1817], ["O", "4i", 0.2682, 0, 0.7126], ["O", "4i", 0.3715, 0, 0.2455], ["O", "4i", 0.4736, 0, 0.7961], ["O", "8j", 0.1071, 0.2598, 0.0299], ["O", "8j", 0.1453, 0.2656, 0.4829]], "relaxed_in": "r²SCAN+U (U = 3 eV on W)", "starting_structure": "a calculated one from the Alexandria database"}, "values": {"sites": {"Sr1": {"Vzz_1e21_V_per_m2": -1.71, "asymmetry": 0.51, "isotope": "87Sr", "quadrupole_coupling_size_MHz": 12.6, "highest_NQR_line_MHz": 2.05}, "Sr2": {"Vzz_1e21_V_per_m2": 2.24, "asymmetry": 0.48, "isotope": "87Sr", "quadrupole_coupling_size_MHz": 16.5, "highest_NQR_line_MHz": 2.7}, "W1": {"Vzz_1e21_V_per_m2": -13.1, "asymmetry": 0.61}, "W2": {"Vzz_1e21_V_per_m2": -9.91, "asymmetry": 0.69}, "W3": {"Vzz_1e21_V_per_m2": -17.0, "asymmetry": 0.99}, "O1": {"Vzz_1e21_V_per_m2": 5.73, "asymmetry": 0.24, "Vzz_axis": "towards a neighbouring W", "isotope": "17O", "quadrupole_coupling_size_MHz": 3.55, "highest_NQR_line_MHz": 1.05}, "O2": {"Vzz_1e21_V_per_m2": -1.66, "asymmetry": 0.26, "Vzz_axis": "at 80° to its shortest bond (to W)", "isotope": "17O", "quadrupole_coupling_size_MHz": 1.03, "highest_NQR_line_MHz": 0.304}, "O3": {"Vzz_1e21_V_per_m2": 2.29, "asymmetry": 0.52, "Vzz_axis": "along b", "isotope": "17O", "quadrupole_coupling_size_MHz": 1.42, "highest_NQR_line_MHz": 0.407}, "O4": {"Vzz_1e21_V_per_m2": -3.52, "asymmetry": 0.11, "Vzz_axis": "towards a neighbouring W", "isotope": "17O", "quadrupole_coupling_size_MHz": 2.18, "highest_NQR_line_MHz": 0.652}, "O5": {"Vzz_1e21_V_per_m2": 3.86, "asymmetry": 0.22, "Vzz_axis": "towards a neighbouring W", "isotope": "17O", "quadrupole_coupling_size_MHz": 2.39, "highest_NQR_line_MHz": 0.71}, "O6": {"Vzz_1e21_V_per_m2": -4.91, "asymmetry": 0.63, "Vzz_axis": "along a", "isotope": "17O", "quadrupole_coupling_size_MHz": 3.04, "highest_NQR_line_MHz": 0.856}, "O7": {"Vzz_1e21_V_per_m2": 2.41, "asymmetry": 0.29, "Vzz_axis": "towards a neighbouring W", "isotope": "17O", "quadrupole_coupling_size_MHz": 1.49, "highest_NQR_line_MHz": 0.44}, "O8": {"Vzz_1e21_V_per_m2": -1.75, "asymmetry": 0.35, "Vzz_axis": "at 27° to its shortest bond (to W)", "isotope": "17O", "quadrupole_coupling_size_MHz": 1.08, "highest_NQR_line_MHz": 0.317}}}, "ground_state": {"method": "r²SCAN+U", "program": "dft", "energy_above_hull_meV_per_atom": 86, "magnetic_order": "antiferromagnetic"}, "notes_on_the_results": {"notes": ["By Löwdin's projections, O1's p orbital along the axis of Vzz holds 1.57 electrons, and the two across it 1.72 each on average; O5's p orbital along the axis of Vzz holds 1.59 electrons, and the two across it 1.69 each on average; O6's p orbital along the axis of Vzz holds 1.74 electrons, and the two across it 1.64 each on average. These counts move charge from anions to cations, so they compare only between sites with like neighbours, and to about 0.03 electron. In our tests an imbalance of under 0.2 electron followed the gradient poorly.", "Where the asymmetry is near 1, Vzz's sign and axis say little.", "The remaining notes are on the crystal's structure and ground state.", "The electrons with a U may settle in several states, and this is the lowest that a search found in this cell.", "A U works against bonds between atoms of Mo or W, and favours moments in their place. In this crystal, atoms of Mo or W have moments, and their polyhedra share edges or faces. Not all such neighbours really bond. But if these do, their moments, their couplings and the gap may be false, and a form with shorter bonds may be more stable. An oxide may also seem much more stable than it is: of 36 with such moments, the U lowered the energy above the hull in 28, and by over 100 meV per atom in 11."]}, "run_times": {"this_property": ["r²SCAN+U single point with electric field gradients (30 atoms, 120 k-points, spin-polarised): 2.8 min on 16 vCPUs (AMD EPYC).", "r²SCAN+U single point (30 atoms, 120 k-points, spin-polarised): 3.7 min on 16 vCPUs (AMD EPYC).", "Together these used 1.7 vCPU-hours."]}}